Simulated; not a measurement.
{"formula": "CaCO3", "space_group": "R-3c", "property": "relaxed structure and ground state", "method": {"name": "r²SCAN+rVV10", "program": "dft", "in_general": "The crystal is relaxed with density functional theory in a plane-wave PAW code, using r²SCAN+rVV10, with spin. That is r²SCAN, a meta-GGA functional, with the nonlocal rVV10 term for dispersion forces. DFT starts from a learned potential's guess (PET-MAD or PET-OMat) where that lies near the starting structure, and from the starting structure too where the guess goes far. A few collinear magnetic orders are tried wherever a moment survives, and the relaxation keeps the starting symmetry unless such an order lowers it. All this is at 0 K, for perfectly ordered crystals, without zero-point energy, spin–orbit coupling or a Hubbard U."}, "values": {"volume_Å3_per_atom": 12.1, "density_g_per_cm3": 2.75, "formation_energy_eV_per_atom": -2.474, "cohesive_energy_eV_per_atom": 6.17, "band_gap_eV": 5.79, "least_direct_gap_eV": 5.9, "magnetic_order": "none"}, "structure": {"cell": {"a": 4.994, "c": 16.804}, "sites": [["Ca", "6b", 0, 0, 0], ["C", "6a", 0, 0, 0.25], ["O", "18e", 0.2576, 0, 0.25]], "relaxed_in": "r²SCAN+rVV10", "starting_structure": "a measured one from the Crystallography Open Database", "before_relaxation": {"space_group": "R-3c", "cell": {"a": 4.988, "c": 17.061}, "sites": [["Ca", "6b", 0, 0, 0], ["C", "6a", 0, 0, 0.25], ["O", "18e", 0.2567, 0, 0.25]]}}, "measured": ["Measured at 297 K: a = 4.988 Å and c = 17.061 Å (Markgraf and Reeder, American Mineralogist 70, 590, 1985; COD 9000965). The relaxed volume is 1.3% smaller. In the measured cell, the relaxed fractional coordinates put every atom within 0.01 Å of its measured place."], "notes_on_the_results": {"notes": ["Relaxed CaCO₃: space group R-3c, 10 atoms in the primitive cell, 12.10 Å³ per atom, 2.75 g/cm³", "Neighbours: Ca has 6 O at 2.35 Å [CaO₆ octahedron]. C has 3 O at 1.29 Å. O has 1 C at 1.29 Å and 2 Ca at 2.35 Å.", "Formation energy: −2.474 eV per atom, from fcc Ca (space group Fm-3m), graphite (space group P6_3/mmc) and O₂ molecules.", "Magnetism: no moments survive from a start with parallel spins.", "Band gap (r²SCAN+rVV10): 5.79 eV, indirect, from the zone-boundary point k = (0, 0.5, 1) to a point near k = (0, 0, 1). The least direct gap is 5.90 eV, at the zone-boundary point k = (0, 0.5, 1). Here k is in the reciprocal axes of the conventional cell."]}, "run_times": {"this_calculation": ["r²SCAN+rVV10 single point, 2 runs (10 atoms): 12 s (320 k-points) and 21 s (108 k-points, spin-polarised) on 4 vCPUs (AMD EPYC).", "r²SCAN+rVV10 relaxation (10 atoms, 108 k-points, 4 steps): 20 s on 4 vCPUs (AMD EPYC).", "r²SCAN+rVV10 single point with band energies, 2 runs (10 atoms, 108 k-points): 6 s (bands at 12 k-points) and 7 s (bands at 68 k-points) on 4 vCPUs (AMD EPYC).", "Together these used 4.4 vCPU-minutes."]}}